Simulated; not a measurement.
{"formula": "C8H8Cl2CoN2S2", "space_group": "C2/c", "property": "refractive index and optical absorption", "method": {"name": "r²SCAN+rVV10 by independent particles, moved to HSE06's gap, without excitons, local fields, phonons or spin–orbit coupling", "program": "dft", "known_error": "We have no test on magnets, and in our tests on 54 other crystals with direct gaps over 1.2 eV, it missed the refractive index measured below the gap by 3% on average."}, "notes": ["In a magnet one shift for all transitions is crude, and those within an ion's own shell, which colour many such crystals, are missing. Local fields would lower the index and the absorption most for light polarised perpendicular to its chains.", "The onsets share the error of HSE06's gap. In our tests on 44 magnetic insulators of 3d metals, HSE06 missed the measured gap, mostly an edge of absorption, by 0.7 eV on average, and was usually too wide.", "Coordinates of k are in the reciprocal axes of the conventional cell.", "The remaining notes are on the crystal's structure and ground state.", "Without a U, the gap in r²SCAN+rVV10 of a compound with moments on an open d shell can be several times too narrow.", "r²SCAN+rVV10 can choose the wrong magnetic order, or give one to a crystal that really has none."], "caution": "The crystal's structure or ground state is in some doubt; see the notes after the results.", "values": {"refractive_index_at_long_wavelengths": 1.92, "electronic_permittivity": 3.7, "refractive_index_at_589_nm": 2.01, "refractive_index_at_589_nm_by_polarisation": {"at 26° from c": 1.72, "along b": 1.98, "at 39° from a": 2.3}, "birefringence_at_long_wavelengths": 0.458, "birefringence_at_589_nm": 0.577, "abbe_number": 10, "onset_of_direct_absorption_at_1_per_μm_eV": 2.95, "onset_above_band_gap_eV": 0.02, "onset_of_direct_absorption_at_10_per_μm_eV": 2.99, "direct_absorption_at_589_nm_per_μm": 0, "efficiency_of_an_ideal_solar_cell_0.5_μm_thick_by_direct_absorption_percent": 4.8}, "structure": {"cell": {"a": 10.34, "b": 15.389, "c": 7.285, "beta": 102.85}, "sites": [["N", "8f", 0.2458, 0.1592, 0.1316], ["H", "4e", 0, 0.3266, 0.25], ["H", "4e", 0, 0.6482, 0.25], ["H", "8f", 0.1572, 0.1892, 0.0828], ["H", "8f", 0.2004, 0.4063, 0.41], ["H", "8f", 0.1906, 0.3122, 0.7577], ["Co", "4e", 0, 0.8744, 0.25], ["C", "4e", 0, 0.3969, 0.25], ["C", "4e", 0, 0.5778, 0.25], ["C", "8f", 0.1123, 0.4417, 0.3409], ["C", "8f", 0.1142, 0.4674, 0.838], ["C", "8f", 0.2369, 0.4206, 0.9246], ["S", "8f", 0.1487, 0.0284, 0.907], ["Cl", "8f", 0.0762, 0.2123, 0.5499]], "relaxed_in": "r²SCAN+rVV10", "starting_structure": "a measured one from the Crystallography Open Database"}, "ground_state": {"method": "r²SCAN+rVV10", "program": "dft", "energy_above_hull_meV_per_atom": 228, "magnetic_order": "ferromagnetic", "kind_of_order_is_decided_in_this_method": false}, "notes_on_the_results": {"notes": ["Every transition is moved up by 1.46 eV, which makes the least direct gap 2.95 eV, as in HSE06. The band gap in HSE06 is 2.93 eV, and without phonons nothing is absorbed between the two.", "The transition across r²SCAN+rVV10's least direct gap, at a point near k = (0.07, 0, −0.29), is weak: its Kane energy 2|p|²/m is 0.52 eV, as a mean over polarisations. The first transition at that point whose mean Kane energy is 1 eV or more lies 1.13 eV higher. But absorption is strong just above that gap, so the transition across the least direct gap doesn't describe the edge.", "Some polarisation reaches 1 per μm at 2.95 eV, and at 3.08 eV all of them do, a spread of 0.13 eV. The first polarisation lies at 23° from a and the last along b, 90° apart.", "Up to 10 eV, the mean ε₂, smoothed, has peaks of 1.7 at 3.1 eV, 2.9 at 4.4 eV, 3.9 at 5.7 eV and 2.5 at 7.6 eV.", "Sunlight (AM1.5G) offers 2.3 mA/cm² above the band gap of 2.93 eV, of which a film 500 nm thick on a mirror, with no reflection at its front, absorbs 2.0. With only the radiative loss of a perfect absorber with that gap, a film's efficiency would be 4.8%.", "The remaining notes are on the crystal's structure and ground state.", "Its volume ends 5% smaller than in the measured structure from which it began. The calculation leaves out thermal and zero-point expansion.", "The magnetic order is undecided, since the lowest states are too close to rank with confidence.", "The gap depends on the order: in r²SCAN+rVV10 and on the same k-points, another state, with opposed spins and no net moment, has a gap that is 0.05 eV wider."]}, "run_times": {"this_property": ["HSE06 single point with band energies (46 atoms, 12 k-points, bands at 4 k-points, spin-polarised): 94 s on 16 vCPUs (AMD EPYC).", "r²SCAN+rVV10 single point with independent-particle optics, 2 runs (46 atoms, 80 k-points, spin-polarised): 2.1 min (1 k-point for the optics, 67 empty bands) and 23 min (136 empty bands) on 16 vCPUs (AMD EPYC).", "Together these used 7.0 vCPU-hours."]}}